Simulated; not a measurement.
{"formula": "NaCdPO4", "space_group": "Pnma", "property": "electronic permittivity and Born charges", "method": {"name": "HSE06 perturbation theory, with the ions held, on the structure from r²SCAN", "program": "dft", "known_error": "In our tests of HSE06 on 19 crystals without moments, the electronic permittivity was typically 2% from the measured one, and at worst 35% too low."}, "notes": ["The indices and the reflectance, at normal incidence, hold well below the gap and above the vibrations, and the polarisability is by Clausius and Mossotti's relation. A single permittivity is a mean over directions, and the single index and the reflectance follow from the mean electronic permittivity. The principal indices are listed lowest first, and the birefringence is their spread.", "Tensors have x along a and y in the plane of a and b, and a Born tensor is that of the atom at its site's listed position, with a row for each direction of the field. An element's sites are numbered in the structure's order.", "The structure's stability wasn't tested in HSE06.", "The remaining notes are on the crystal's structure and ground state.", "The gap in r²SCAN is typically 20 to 30% too narrow, by our tests."], "structure": {"cell": {"a": 10.859, "b": 6.512, "c": 5.042}, "sites": [["Na", "4a", 0, 0, 0], ["Cd", "4c", 0.2149, 0.25, 0.4824], ["P", "4c", 0.3975, 0.25, 0.9302], ["O", "4c", 0.0306, 0.25, 0.677], ["O", "4c", 0.3946, 0.25, 0.2339], ["O", "8d", 0.1698, 0.5615, 0.3064]], "relaxed_in": "r²SCAN", "starting_structure": "a measured one from the Crystallography Open Database"}, "values": {"electronic_permittivity": 2.68, "refractive_index": 1.64, "principal_refractive_indices": [1.619, 1.647, 1.648], "birefringence": 0.029, "reflectance_below_the_gap": 0.058, "electronic_polarisability_Å3_per_formula_unit": 7.65, "electronic_permittivity_tensor": [[2.71, 0, 0], [0, 2.72, 0], [0, 0, 2.62]], "born_charges_e": [{"site": "Na", "mean": 1.08, "tensor": [[1.02, -0.16, 0.02], [-0.12, 1.01, -0.06], [0.01, -0.03, 1.21]]}, {"site": "Cd", "mean": 2.45, "tensor": [[2.56, 0, -0.03], [0, 2.6, 0], [-0.02, 0, 2.2]]}, {"site": "P", "mean": 3.34, "tensor": [[3.44, 0, -0.24], [0, 3.3, 0], [0.27, 0, 3.29]]}, {"site": "O1", "mean": -1.7, "tensor": [[-2.62, 0, -0.28], [0, -1.19, 0], [-0.08, 0, -1.3]]}, {"site": "O2", "mean": -1.65, "tensor": [[-1.36, 0, 0.3], [0, -1.14, 0], [0.23, 0, -2.43]]}, {"site": "O3", "mean": -1.77, "tensor": [[-1.52, 0.4, 0.31], [0.47, -2.29, -0.12], [0.35, -0.09, -1.49]]}]}, "ground_state": {"method": "r²SCAN", "program": "dft", "energy_above_hull_meV_per_atom": 0, "magnetic_order": "none"}, "notes_on_the_results": {"notes": ["The remaining notes are on the crystal's structure and ground state.", "The crystal's relaxation began in space group Pna2_1 with 28 atoms in the primitive cell, and ended within 0.03 Å of the higher symmetry of space group Pnma."]}, "run_times": {"this_property": ["HSE06 single point (28 atoms, 8 k-points): 35 s on 16 vCPUs (AMD EPYC).", "HSE06 DFPT permittivity and Born charges with their ground state (28 atoms, 8 k-points, further k-points of its own for the field's response): 2.0 min on 16 vCPUs (AMD EPYC).", "Together these used 42 vCPU-minutes."]}}